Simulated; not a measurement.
{"series": "W in place of Al at the interfaces of NiAl (CsCl type)", "what_changes": "the other material or the faces that meet", "about": "These values are gathered from the members' own records, and the series may have further members that aren't given here. A pair of members is compared in the methods that have both. The methods disagree on it if two put it in opposite orders, each by more than any stated margin, and it's otherwise too close to tell if one is within that margin. Signs are counted likewise. A percentage is null where the mean size is within the margin. Agreement between methods doesn't show that they're right.", "quantities": [{"quantity": "segregation energy, in eV: the guest's lowest form at the interface less its lowest in the bulk, so negative where it's bound", "methods_and_checks": ["r²SCAN relaxations, from a learned potential's search, with the other methods as single points on those structures, scaled to their own lattices. They're at 0 K, with one guest in a small periodic cell. A guest is kept to its named sort of site, in the bulk too, though it may prefer another. In our tests on 6 cases at interfaces, twice the area moved the lowest segregation energy by 0.04 eV on average (8% of the mean size, and at most 0.11 eV), and the change in the work of separation by 0.07 eV on average (8% of the mean size, and at most 0.18 eV). Harder searches on other potentials found a form over 0.05 eV lower, in the bulk or at the interface, in none of 20 random cases, and on the faces in 4 of 20. None of those tests had a compound wire or SiO2. Too few measurements could be compared to pass or fail our segregation energies at interfaces. Against the only one, a loosely measured enthalpy at Al's interface with Al₂O₃, r²SCAN bound the guest too weakly, by 57% of the measured size."], "members": [{"member": "coincidence interface of NiAl(110) with Ru(0001)", "r²SCAN": -0.7, "PBEsol": -0.68, "RPBE": -0.64}, {"member": "coincidence interface of NiAl(110) with bcc Ta(110)", "r²SCAN": -0.5, "PBEsol": -0.55, "RPBE": -0.47}, {"member": "coincidence interface of NiAl(110) with N-terminated wurtzite AlN(000-1)", "note": "The clean interface already has Ni on a site of the crystal's Al (2.8 Å from the plane). Sites here are named by their atoms in the clean cell. So a guest or vacancy in such an atom's place is really on the other sublattice, and its binding includes that antisite's removal, while the other element in its place restores the crystal's order.", "r²SCAN": -0.51, "PBEsol": -0.43, "RPBE": -0.45}, {"member": "coincidence interface of NiAl(110) with O-terminated α-quartz SiO2(0001)", "note": "The clean interface already has Ni on sites of the crystal's Al (1.3 to 1.6 Å from the plane). Sites here are named by their atoms in the clean cell. So a guest or vacancy in such an atom's place is really on the other sublattice, and its binding includes that antisite's removal, while the other element in its place restores the crystal's order.", "r²SCAN": -0.71, "PBEsol": -0.62, "RPBE": -0.68}], "agreement": {"margin": 0.05, "all methods": {"on_each_member's_sign": {"agree": 4, "disagree": 0}, "on_each_pair's_order": {"agree": 4, "disagree": 0, "too_close_to_tell": 2}}, "PBEsol against r²SCAN": {"on_each_member's_sign": {"agree": 4, "disagree": 0}, "on_each_pair's_order": {"agree": 4, "disagree": 0, "too_close_to_tell": 2}, "mean_difference": 0.035, "mean_absolute_difference_as_percent_of_the_mean_size": 9.9, "mean_absolute_difference_in_changes_between_members_as_percent_of_their_mean_size": 58.5}, "RPBE against r²SCAN": {"on_each_member's_sign": {"agree": 4, "disagree": 0}, "on_each_pair's_order": {"agree": 4, "disagree": 0, "too_close_to_tell": 2}, "mean_difference": 0.045, "mean_absolute_difference_as_percent_of_the_mean_size": 7.4, "mean_absolute_difference_in_changes_between_members_as_percent_of_their_mean_size": 14.6}}}, {"quantity": "change in the ideal work of separation, in eV for each guest, when the interface is parted into two free faces, with the guest on the face of the wire", "methods_and_checks": ["r²SCAN relaxations, from a learned potential's search, with the other methods as single points on those structures, scaled to their own lattices. They're at 0 K, with one guest in a small periodic cell. A guest is kept to its named sort of site, in the bulk too, though it may prefer another. In our tests on 6 cases at interfaces, twice the area moved the lowest segregation energy by 0.04 eV on average (8% of the mean size, and at most 0.11 eV), and the change in the work of separation by 0.07 eV on average (8% of the mean size, and at most 0.18 eV). Harder searches on other potentials found a form over 0.05 eV lower, in the bulk or at the interface, in none of 20 random cases, and on the faces in 4 of 20. None of those tests had a compound wire or SiO2. This sort missed its lab check, of the sign of a guest's effect on adhesion. With the guest in the lowest form that counted on either face, r²SCAN (in some cases r²SCAN+rVV10) had the right sign in 12 of 13 cases where it lowers a measured adhesion, and in 6 of 11 where it raises one (3 of 11 before we found values on oxides' faces unsound, and stopped counting them). With the guest kept on the wire's face those were 9 of 13 and 9 of 11. Most of the measurements are loose, and a bare face can be far more reactive than a real one."], "members": [{"member": "coincidence interface of NiAl(110) with Ru(0001)", "note": "The clean NiAl parts more easily within itself, so this isn't where the joint would break, and its own atoms may also gain by staying on the other face.", "r²SCAN": 0.37, "PBEsol": 0.37, "RPBE": 0.36}, {"member": "coincidence interface of NiAl(110) with bcc Ta(110)", "note": "The clean NiAl parts more easily within itself, so this isn't where the joint would break, and its own atoms may also gain by staying on the other face.", "r²SCAN": 0.12, "PBEsol": 0.19, "RPBE": 0.16}, {"member": "coincidence interface of NiAl(110) with N-terminated wurtzite AlN(000-1)", "note": "In r²SCAN, PBEsol and RPBE, on the faces, the cell without the guest is magnetic, and the guest can change its moments. The clean NiAl parts more easily within itself, so this isn't where the joint would break, and its own atoms may also gain by staying on the other face. The clean interface already has Ni on a site of the crystal's Al (2.8 Å from the plane). Sites here are named by their atoms in the clean cell. So a guest or vacancy in such an atom's place is really on the other sublattice, and its binding includes that antisite's removal, while the other element in its place restores the crystal's order.", "r²SCAN": 0.0, "PBEsol": -0.02, "RPBE": 0.03}, {"member": "coincidence interface of NiAl(110) with O-terminated α-quartz SiO2(0001)", "note": "In r²SCAN, PBEsol and RPBE, on the faces, the cell without the guest is magnetic, and the guest can change its moments. The clean NiAl parts more easily within itself, so this isn't where the joint would break, and its own atoms may also gain by staying on the other face. So its faces are metastable, and the value of a guest that disturbs them is unsure by up to about 1.0 eV. The bare oxygen-rich face is far more reactive than a real one, and the lowest way of pairing its oxygens wasn't searched for. The clean interface already has Ni on sites of the crystal's Al (1.3 to 1.6 Å from the plane). Sites here are named by their atoms in the clean cell. So a guest or vacancy in such an atom's place is really on the other sublattice, and its binding includes that antisite's removal, while the other element in its place restores the crystal's order.", "r²SCAN": 0.16, "PBEsol": 0.05, "RPBE": 0.22}], "agreement": {"margin": 0.05, "all methods": {"on_each_member's_sign": {"agree": 2, "disagree": 0, "too_close_to_tell": 2}, "on_each_pair's_order": {"agree": 5, "disagree": 1}}, "PBEsol against r²SCAN": {"on_each_member's_sign": {"agree": 2, "disagree": 0, "too_close_to_tell": 2}, "on_each_pair's_order": {"agree": 5, "disagree": 0, "too_close_to_tell": 1}, "mean_difference": -0.015, "mean_absolute_difference_as_percent_of_the_mean_size": 30.8, "mean_absolute_difference_in_changes_between_members_as_percent_of_their_mean_size": 48.7}, "RPBE against r²SCAN": {"on_each_member's_sign": {"agree": 3, "disagree": 0, "too_close_to_tell": 1}, "on_each_pair's_order": {"agree": 5, "disagree": 0, "too_close_to_tell": 1}, "mean_difference": 0.03, "mean_absolute_difference_as_percent_of_the_mean_size": 21.5, "mean_absolute_difference_in_changes_between_members_as_percent_of_their_mean_size": 19.1}}}, {"quantity": "change in the ideal work of separation, in eV for each guest, when the interface is parted into two free faces, with the guest on the face of the other material", "methods_and_checks": ["r²SCAN relaxations, from a learned potential's search, with the other methods as single points on those structures, scaled to their own lattices. They're at 0 K, with one guest in a small periodic cell. A guest is kept to its named sort of site, in the bulk too, though it may prefer another. In our tests on 6 cases at interfaces, twice the area moved the lowest segregation energy by 0.04 eV on average (8% of the mean size, and at most 0.11 eV), and the change in the work of separation by 0.07 eV on average (8% of the mean size, and at most 0.18 eV). Harder searches on other potentials found a form over 0.05 eV lower, in the bulk or at the interface, in none of 20 random cases, and on the faces in 4 of 20. None of those tests had a compound wire or SiO2. This sort missed its lab check, of the sign of a guest's effect on adhesion. With the guest in the lowest form that counted on either face, r²SCAN (in some cases r²SCAN+rVV10) had the right sign in 12 of 13 cases where it lowers a measured adhesion, and in 6 of 11 where it raises one (3 of 11 before we found values on oxides' faces unsound, and stopped counting them). With the guest kept on the wire's face those were 9 of 13 and 9 of 11. Most of the measurements are loose, and a bare face can be far more reactive than a real one."], "members": [{"member": "coincidence interface of NiAl(110) with Ru(0001)", "note": "The clean NiAl parts more easily within itself, so this isn't where the joint would break, and its own atoms may also gain by staying on the other face.", "r²SCAN": 2.54, "PBEsol": 2.65, "RPBE": 2.14}, {"member": "coincidence interface of NiAl(110) with bcc Ta(110)", "note": "The clean NiAl parts more easily within itself, so this isn't where the joint would break, and its own atoms may also gain by staying on the other face.", "r²SCAN": 2.55, "PBEsol": 2.84, "RPBE": 2.13}], "agreement": {"margin": 0.05, "all methods": {"on_each_member's_sign": {"agree": 2, "disagree": 0}, "on_each_pair's_order": {"agree": 0, "disagree": 0, "too_close_to_tell": 1}}, "PBEsol against r²SCAN": {"on_each_member's_sign": {"agree": 2, "disagree": 0}, "on_each_pair's_order": {"agree": 0, "disagree": 0, "too_close_to_tell": 1}, "mean_difference": 0.2, "mean_absolute_difference_as_percent_of_the_mean_size": 7.9, "mean_absolute_difference_in_changes_between_members_as_percent_of_their_mean_size": null}, "RPBE against r²SCAN": {"on_each_member's_sign": {"agree": 2, "disagree": 0}, "on_each_pair's_order": {"agree": 0, "disagree": 0, "too_close_to_tell": 1}, "mean_difference": -0.41, "mean_absolute_difference_as_percent_of_the_mean_size": 16.1, "mean_absolute_difference_in_changes_between_members_as_percent_of_their_mean_size": null}}}]}